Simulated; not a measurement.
{"step": "Ir(hfac)(CO)2* → Ir(CO)2* + hfac*", "covered_by": "hfac*, 2 in the cell, or 1.2 a nm²", "abbreviations": {"hfac": "hexafluoroacetylacetonate, C5HO2F6"}, "face": "Ir(111)", "about": "Part of a network of reactions for the thermal atomic layer deposition of Ir on itself. The slab was cut from the crystal at rev-vdW-DF2's lattice (a = 3.859 Å), and is 11.1 Å thick, with its lowest 67% of atoms held. In rev-vdW-DF2's tests of this slab with Cl, CO and an adatom, a finer k-mesh than the energies' moved an energy of adsorption by up to 0.02 eV (1.0%), a wider cell (where the site was the same) by 0.05 eV (2.3%), and more held layers by 0.06 eV (2.9%), where the percentages are of those energies' mean size.", "method": "Plane-wave PAW DFT in our DFT code. rev-vdW-DF2 made the structures and vibrations, from starts that learned potentials proposed, and r²SCAN+rVV10, optB88-vdW and RPBE are single points on those structures. optB88-vdW is close kin to rev-vdW-DF2, so their agreement shows little. RPBE has no dispersion, so it binds large fragments too weakly, to the slab and to each other. A star marks what is adsorbed. Energies are electronic, with no zero-point energy unless they say so. PET-MAD ran with D3 dispersion. The slab is Ir150, with its lowest 100 atoms held, in a cell of 1.61 nm² by 30 Å, with a dipole correction. Its k-mesh is 2×2 shifted for structures and 3×3 shifted for energies, which are extrapolated from a Gaussian smearing of 0.2 eV. Each energy had a search for lower electronic states. rev-vdW-DF2's also tested for a magnet, and the other methods have spin only where it found one. In a bond or a structure the slab's atoms are marked (s) and the layer's (l), and z is from the slab's highest atom under the layer alone. Atoms count as bonded within 1.22 times the sum of their covalent radii plus 0.1 Å, and hollows of different stacking aren't told apart. Wavenumbers are with the slab held still, so by the reduced mass the stretch of a bond to one of its atoms is too low, by up to about half where that atom is much the lighter. The layer is held still too, so the stretch of a heavy atom's bond to one of its light atoms can be several times too low. The layer's copies are spectators, and whatever the equation names is added to them. Every structure has that same count, which stay whole on the slab but are arranged anew, and its energy is taken against the layer alone, as its own search arranged it, which needn't be the lowest way. What is added can squeeze the spectators into the rest of a small cell, which can cost more than on a wide face at this coverage. Only a metal atom that is added, bare or in a complex, may bond to spectators, and not if one of its ligands is their like. Any other bond to one counts as another species, and so as another step. Whether such a layer would form, or last at a process's temperature, isn't tested here. Each reactant and product is at its lowest found, in a cell of its own with the whole layer. But Ir(hfac)(CO)2* was sought by landing the free molecule, so a lower form may lie behind a barrier. A path may pass through such a form, and the values still count from the given one.", "the_layer_alone_in_rev-vdW-DF2": {"copies_by_their_bonds": {"C to 1 Ir (×2); O to 1 Ir (×2)": 2}}, "search": "The learned potential PET-MAD began 32 scans, tried tops in 176 further arrangements of the spectators, and refined the lowest. DFT tried 2 of its lowest paths, and a lower one may exist. Moves between sites, of the spectators too, are taken to be faster than the step.", "known_errors": ["Against 15 barriers of small molecules on Ru, Rh, Ir and NiAl, derived from measurements (three are those of functionals that match molecular beams, one of them RPBE), the mean absolute error was 0.41 eV (46% of the mean size) in rev-vdW-DF2, 0.50 (55%) in r²SCAN+rVV10, 0.35 (39%) in optB88-vdW and 0.16 (18%) in RPBE. On average rev-vdW-DF2 put the 7 from the gas 0.56 eV (77%) too low, the 5 splittings on the surface 0.29 eV (31%) too low and the 3 recombinations 0.28 eV (22%) too high. In rev-vdW-DF2, 29 differences between them of over 0.2 eV (0.87 on average) were 58% off, and 86% had the right sign. So rev-vdW-DF2 missed our pass mark (0.2 eV and 25%, with differences under 50% off and 85% right in sign). RPBE met it. Trends between faces are barely tested. No measured case had a halogen, a precursor or a large ligand, or was on Mo or a silicide.", "In all 26 whole reactions that were checked against tabulated enthalpies (of metal halides, carbonyls and RuO₄), all four methods put the way from the gaseous precursor to the film too far uphill, by a mean 1.6 to 1.9 eV a molecule (47% to 57% of the mean size). Their spread doesn't show this error, and how it's shared among the steps is unknown.", "That check is of clean faces. Among spectators only two values were checked, water's binding among O on Ru and CO's barrier to burning among O on Rh (with 0.44 of a layer, against the measured 0.5), and the mean absolute error was 0.18 eV (20% of the mean size) in rev-vdW-DF2, 0.33 (37%) in r²SCAN+rVV10, 0.18 (21%) in optB88-vdW and 0.27 (30%) in RPBE. These are too few for a pass.", "A lower arrangement may exist. A fragment that is no step's reactant has seldom had such a start.", "Of 161 random states and tops on covered faces, a search twice as long from another seed found one lower by over 0.1 eV for 29 (18%), by 1.12 eV at most, and only a higher one for 25. It found one for 1 of the 2 that had none.", "In 14 random cases with no spin in the narrower cells, VASP's r²SCAN+rVV10 gave the saddles' heights over their two ends within 0.008 eV of this program's on average (1.0% of their mean size), and 0.04 eV at worst."], "outcome": "The top is a saddle that was converged on DFT's forces, with a negative curvature along its mode. DFT relaxations from its two sides gave the structures before and after it. Those could stop at 0.05 eV/Å, so either may be a shelf and no true minimum. It's the highest point of a path of several stages, not all of which DFT followed. The reactants are still whole on both sides of this saddle, so it only changes how they're bound. A further search went on from there towards the products, and its top lies 0.22 eV lower in rev-vdW-DF2.", "top_above_the_reactants_eV": {"covered": {"r²SCAN+rVV10": 1.02, "optB88-vdW": 1.43, "RPBE": 2.85}, "clean": {"rev-vdW-DF2": 0.85, "r²SCAN+rVV10": 0.81, "optB88-vdW": 0.87, "RPBE": 0.88}}, "top_above_the_free_molecule_eV": {"covered": {"r²SCAN+rVV10": -2.49, "optB88-vdW": -1.61, "RPBE": 2.36, "signs": "differ, but only by RPBE's"}, "clean": {"rev-vdW-DF2": -2.0, "r²SCAN+rVV10": -2.8, "optB88-vdW": -1.97, "RPBE": 0.81}}, "rise_of_the_top_from_the_clean_face_eV": {"r²SCAN+rVV10": 0.31, "optB88-vdW": 0.36, "RPBE": 1.55, "signs": "agree"}, "entrance": "PET-MAD pressed the molecule through the layer onto the slab and lifted it off in several ways, and DFT relaxed only the highest point of the lowest one or two, with the height of its centre held and springs that keep its bonds from stretching far, which can raise it. A point whose layer then moved by over 0.8 Å is passed over, so the easiest way in may be lower. It lay 5.6 Å from the slab, and at -0.22 eV against the free molecule in rev-vdW-DF2. So no clear barrier over the gas was seen, but the potential may hide one further in. The layer moved by up to 0.4 Å in that relaxation, so a point further in may lie higher.", "rates": {"about": "By transition-state theory, at kT/h over the highest in free energy of the top and the two sides, with no tunnelling, diffusion or count of equivalent paths. Where two fragments meet, a constant is per site, and is to be multiplied by both coverages. The adsorbate's atoms vibrate harmonically on a rigid slab, with imaginary modes and those under 50 cm⁻¹ raised to that, which understates the entropy of what is loosely bound. They leave out the layer's own vibrations and the entropy of its arrangements. The products apart have no energy here, so no rise to them is counted.", "°C": [200, 300, 400], "forward": {"rev-vdW-DF2_zero_point_change_to_the_top_eV": -0.06, "rev-vdW-DF2_prefactor_over_the_top_at_300_°C_per_s": "4.6e+11", "log10_rate_constant_per_s": {"rev-vdW-DF2": [-2.1, 0.3, 2.0], "r²SCAN+rVV10": [1.3, 3.2, 4.4], "optB88-vdW": [-3.0, -0.4, 1.4], "RPBE": [-18.1, -12.9, -9.2], "range": [19.4, 16.1, 13.6], "range_without_RPBE": [4.3, 3.6, 3.0]}}, "from_the_gas": {"about": "Of an ideal gas that is trapped at every collision, and then either leaves or takes this step, on 15 sites a nm². It assumes a free way to where the path begins, which may be a ready hole in the layer, so the real chance may be orders of magnitude lower.", "collisions_per_site_and_s_at_10_Pa": [3800.0, 3400.0, 3200.0], "log10_chance_per_collision_if_the_way_in_is_free": {"rev-vdW-DF2": [0.0, 0.0, 0.0], "r²SCAN+rVV10": [0.0, 0.0, 0.0], "optB88-vdW": [0.0, 0.0, 0.0], "RPBE": [-32.7, -28.3, -25.1], "range": [32.7, 28.3, 25.1], "range_without_RPBE": [0.0, 0.0, 0.0]}}}, "in_rev-vdW-DF2": {"apart": {"Ir(hfac)(CO)2*": "Ir to 3 Ir; C to 1 Ir (×2)"}, "along_the_path": {"before": {"eV_against_the_top_on_the_structures_mesh": -0.08, "parting_Ir1–O6_Å": 2.09, "bonded": "Ir to 3 Ir; C to 1 Ir (×3); O to 1 Ir"}, "top": {"eV_against_the_top_on_the_structures_mesh": 0.0, "parting_Ir1–O6_Å": 2.14, "bonded": "Ir to 3 Ir; C to 1 Ir (×3); O to 1 Ir"}, "after": {"eV_against_the_top_on_the_structures_mesh": -0.19, "parting_Ir1–O6_Å": 2.23, "bonded": "Ir to 3 Ir; C to 1 Ir (×3); O to 1 Ir (×2)"}}, "at_the_top": {"bonds_to_the_slab_Å": {"Ir1–Ir(s)": [2.61, 2.84, 2.96], "C2–Ir(s)": [2.02], "O6–Ir(s)": [2.07], "C7–Ir(s)": [2.15], "C8–Ir(s)": [2.19]}, "own_bonds_Å": {"Ir1–C2": 2.04, "C2–O3": 1.18, "Ir1–C4": 1.83, "C4–O5": 1.16, "Ir1–O6": 2.14, "O6–C7": 1.41, "C7–C8": 1.54, "C8–C10": 1.47, "Ir1–O11": 2.25, "C10–O11": 1.26, "C10–C12": 1.55, "C12–F13": 1.34, "C12–F14": 1.34, "C12–F15": 1.36, "C7–C16": 1.54, "C16–F17": 1.33, "C16–F18": 1.37}, "bader_charge_e": -0.62, "bader_charges_e": {"Ir1": 0.68, "C2": 0.82, "O3": -1.05, "C4": 0.96, "O5": -1.08, "O6": -0.98, "C7": 0.41, "C8": -0.1, "C10": 0.85, "O11": -1.07, "C12": 1.8, "F13": -0.61, "F14": -0.62, "F15": -0.61, "C16": 1.77, "F17": -0.63, "F18": -0.61, "F19": -0.63}, "work_function_eV": {"the_layer_alone": 6.06, "with_it": 6.27}, "wavenumbers_cm-1": "43i 31 55 67 67 77 82 87 94 101 105 107 124 145 178 198 231 236 244 266 320 349 376 393 434 440 459 467 489 495 501 512 528 554 566 584 603 686 695 754 789 833 907 970 1011 1048 1050 1089 1137 1149 1174 1199 1302 1449 1780 1991 3129", "to_the_nearest_spectators_Å": ["H9–F(l) 2.05", "F17–F(l) 2.57"], "structure_Å": "Ir1 0.00 0.00 2.19; C2 0.05 -2.04 2.12; O3 0.09 -2.82 3.01; C4 -1.59 0.16 3.07; O5 -2.58 0.37 3.63; O6 2.09 -0.16 1.79; C7 3.28 0.58 1.97; C8 3.01 2.09 2.12; H9 3.87 2.58 2.57; C10 1.78 2.44 2.85; O11 0.60 2.14 2.54; C12 1.86 3.12 4.25; F13 1.14 4.25 4.30; F14 3.13 3.38 4.63; F15 1.33 2.26 5.15; C16 3.88 -0.08 3.24; F17 5.04 0.44 3.62; F18 3.00 0.10 4.27; F19 4.03 -1.41 3.07; Ir(s) -1.21 0.31 -0.10; Ir(s) 0.15 -2.10 0.10; Ir(s) 1.56 0.26 -0.17; Ir(s) 4.27 0.33 0.08; Ir(s) 2.93 2.69 0.01; F(l) 5.84 2.79 3.10; F(l) 6.75 -1.38 3.03"}}, "notes": ["On the clean face, the reactants are still whole on both sides of the saddle, so it only changes how they're bound.", "The two faces' tops are bound in unlike ways, so their difference includes a change of path."], "run_times": ["a search for a fragment's layers with the learned potential PET-MAD (234 atoms): 5,997 s on 16 vCPUs (AMD EPYC).", "anneals by molecular dynamics, and relaxations with a learned potential, and not DFT (178 atoms): 130 s on one shared H100.", "relaxations with a learned potential, and not DFT (178 atoms): 2 s on one shared H100.", "rev-vdW-DF2 relaxation of a slab in our DFT code, 4 runs (178 atoms): 619 to 1,157 s each on 16 vCPUs (AMD EPYC).", "a run of our DFT code that needed more memory, 3 runs (178 to 197 atoms): 327 to 409 s each on 16 vCPUs (AMD EPYC).", "a run of our DFT code that needed more memory (178 atoms): 1,292 s on 32 vCPUs (AMD EPYC).", "rev-vdW-DF2 single point on a slab in our DFT code, with a search for lower electronic states (178 atoms): 1,081 s on 60 vCPUs (Intel Xeon).", "a search for a fragment's poses with the learned potential PET-MAD (169 atoms): 2,943 s on 16 vCPUs (AMD EPYC).", "a search for a step's saddles with the learned potential PET-MAD, 3 runs (169 to 197 atoms): 3,702 to 7,539 s each on 16 vCPUs (AMD EPYC, Intel Xeon).", "a search for a fragment's poses among spectators with the learned potential PET-MAD (197 atoms): 3,248 s on 16 vCPUs (AMD EPYC).", "rev-vdW-DF2 search for a saddle and its ends in our DFT code, with the learned potential PET-MAD choosing the steps, 2 runs (197 atoms): 3,258 to 16,650 s each on 16 vCPUs (AMD EPYC, Intel Xeon).", "rev-vdW-DF2 single point on a slab in our DFT code, with a search for lower electronic states, 2 runs (178 to 197 atoms): 848 to 1,069 s each on 32 vCPUs (AMD EPYC).", "r²SCAN+rVV10 single point on a slab in our DFT code, with a search for lower electronic states, 2 runs (178 to 197 atoms): 672 to 727 s each on 16 vCPUs (AMD EPYC).", "optB88-vdW single point on a slab in our DFT code, with a search for lower electronic states, 2 runs (178 to 197 atoms): 382 to 447 s each on 16 vCPUs (AMD EPYC, Intel Xeon).", "RPBE single point on a slab in our DFT code, with a search for lower electronic states, 2 runs (178 to 197 atoms): 206 to 245 s each on 16 vCPUs (AMD EPYC, Intel Xeon).", "rev-vdW-DF2 single point on a slab in our DFT code, with a search for lower electronic states (178 atoms): 206 s on 16 vCPUs (Intel Xeon).", "rev-vdW-DF2 force constants of an adsorbate by finite differences in our DFT code, 4 runs (197 atoms): 2,516 to 4,198 s each on 16 vCPUs (Intel Xeon)."]}